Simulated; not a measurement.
{"formula": "Y2FePt3Ge4", "space_group": "P-4m2", "property": "electric field gradients and quadrupole couplings", "method": {"name": "r²SCAN", "program": "dft", "known_error": "These runs use the DFT code's usual PAW data, as the ground state did."}, "notes": ["The gradients are for atoms at rest. Vzz is the tensor's principal value of largest size. A coupling is the size of eQVzz/h, for the isotope's tabulated quadrupole moment Q (Stone, IAEA, INDC(NDS)-0833, 2021). A site's number counts its element's sites in the structure's order.", "Spin–orbit coupling is left out, which can move the gradients at and beside Pt. In our tests it moved some heavy elements' by next to nothing, and Bi's in Bi₂Se₃ by over half.", "The remaining notes are on the crystal's structure and ground state.", "r²SCAN puts the magnetic metals Cr, Fe and Co too low in energy beside many of their compounds, so one that has been made can seem unstable, most of all where that element is among its competing phases.", "r²SCAN can give a metal moments that are too large, or that the real one lacks, and can choose the wrong order."], "caution": "Some of these results are doubtful; see the notes after them.", "values": {"sites": {"Y": {"Vzz_1e21_V_per_m2": 3.87, "asymmetry": 0.2}, "Fe": {"Vzz_1e21_V_per_m2": -2.92, "asymmetry": 0.6}, "Pt1": {"Vzz_1e21_V_per_m2": 1.98, "asymmetry": 0.66, "Vzz_axis": "at right angles to c"}, "Pt2": {"Vzz_1e21_V_per_m2": -8.57, "asymmetry": 0.06, "Vzz_axis": "along c (towards a neighbouring Ge)"}, "Ge1": {"Vzz_1e21_V_per_m2": -6.51, "asymmetry": 0.16, "isotope": "73Ge", "quadrupole_coupling_size_MHz": 30.8, "highest_NQR_line_MHz": 5.13}, "Ge2": {"Vzz_1e21_V_per_m2": -6.62, "asymmetry": 0.07, "isotope": "73Ge", "quadrupole_coupling_size_MHz": 31.4, "highest_NQR_line_MHz": 5.22}, "Ge3": {"Vzz_1e21_V_per_m2": 3.34, "asymmetry": 0.81, "isotope": "73Ge", "quadrupole_coupling_size_MHz": 15.8, "highest_NQR_line_MHz": 2.49}}}, "structure": {"cell": {"a": 4.133, "c": 10.609}, "sites": [["Y", "2g", 0, 0.5, 0.2439], ["Fe", "1a", 0, 0, 0], ["Pt", "1b", 0.5, 0.5, 0], ["Pt", "2g", 0, 0.5, 0.636], ["Ge", "1c", 0.5, 0.5, 0.5], ["Ge", "1d", 0, 0, 0.5], ["Ge", "2g", 0, 0.5, 0.8667]], "relaxed_in": "r²SCAN", "starting_structure": "a calculated one from the Alexandria database"}, "ground_state": {"method": "r²SCAN", "program": "dft", "energy_above_hull_meV_per_atom": 37, "magnetic_order": "antiferromagnetic"}, "notes_on_the_results": {"notes": ["At Pt1, a coarser mesh of k-points changes the gradient by 12%.", "By Löwdin's projections in the DFT code, Pt1's d orbitals hold 9.00 electrons, and dxy + dx²−y² − (dxz + dyz)/2 − dz² is 0.00, with z along the axis of Vzz; Pt2's d orbitals hold 8.98 electrons, and dxy + dx²−y² − (dxz + dyz)/2 − dz² is −0.01, with z along the axis of Vzz. These counts move charge from anions to cations, so they compare only between sites with like neighbours, and to about 0.03 electron. A positive imbalance makes Vzz more positive, but uneven p orbitals, which aren't counted, often outweigh it.", "The gradient at Pt1 and Pt2 is what is left of large parts that cancel.", "At Y, Fe, Ge1, Ge2 and Ge3, a coarser mesh of k-points may change the gradient by up to a quarter, or by 0.04 × 10²¹ V/m² where it is small.", "We haven't compared a gradient at Pt1 and Pt2 with measurement, so the known error doesn't cover it.", "The gradients are those of the magnetic state, whose order, uneven filling of the orbitals or slight distortion can give a site a gradient or an asymmetry that the structure's symmetry forbids. Where it makes a site's atoms differ, the largest is given. Vzz runs from +1.20 to +1.98 at Pt1, from −8.57 to −7.47 at Pt2, from +3.14 to +3.87 at Y, from −6.51 to −6.04 at Ge1 and from −1.83 to +3.34 at Ge3. An NQR line leaves out the hyperfine field of that order, which would split it.", "Where the asymmetry is near 1, Vzz's sign and axis say little.", "The remaining notes are on the crystal's structure and ground state.", "In its magnetic order, a distortion strains the crystal by up to 0.8% and shifts atoms by up to 0.05 Å, which is averaged out in the structure that is given."]}, "run_times": {"this_property": ["r²SCAN single point with electric field gradients (40 atoms, 160 k-points, spin-polarised): 21 min on 16 vCPUs (Intel Xeon).", "r²SCAN single point with electric field gradients on a coarser k-mesh as a check (40 atoms, 72 k-points, spin-polarised): 6.5 min on 16 vCPUs (Intel Xeon).", "r²SCAN single point (40 atoms, 180 k-points, spin-polarised): 9.0 min on 16 vCPUs (AMD EPYC).", "Together these used 9.7 vCPU-hours."]}}